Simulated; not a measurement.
{"formula": "Ca3Si2O7", "space_group": "P2_1/c", "property": "core-level binding energy in X-ray photoemission", "of": {"line": "Si 2p3/2"}, "method": {"name": "HSE06 without the valence electrons' spin–orbit coupling, with a core electron taken out of one atom in a supercell of 96 atoms, and the valence electrons relaxed (ΔSCF)", "program": "dft", "known_error": "In our tests without moments, this calculation in HSE06 missed 25 measured lines of B to Ti by 0.45 eV on average, mostly on the low side."}, "notes": ["The hole leaves the supercell charged. The DFT code adds 0.68 eV for its periodic images, with the electrons' permittivity of 2.8 that it gives in r²SCAN.", "Counted from the valence band's top, an energy tells as much of that top as of the atom's charge, and a spectrum that is counted from the Fermi level would lie higher.", "The sites of Si are numbered as the structure lists them, and a value without a site is the mean over its atoms.", "The energies are the calculation's own, with no measured line to set their scale. In the supercell, the DFT code's search for a lower state of the electrons was off. Satellites, vibrations and surfaces are left out.", "The remaining notes are on the crystal's structure and ground state.", "The gap in r²SCAN is typically 20 to 30% too narrow, by our tests."], "structure": {"cell": {"a": 7.858, "b": 8.89, "c": 10.559, "beta": 119.5}, "sites": [["Ca", "4e", 0.2094, 0.0751, 0.1684], ["Ca", "4e", 0.2849, 0.093, 0.8412], ["Ca", "4e", 0.2896, 0.5587, 0.0089], ["Si", "4e", 0.016, 0.2155, 0.4102], ["Si", "4e", 0.4325, 0.734, 0.296], ["O", "4e", 0.0266, 0.1036, 0.9015], ["O", "4e", 0.0671, 0.1629, 0.5729], ["O", "4e", 0.1567, 0.1415, 0.3568], ["O", "4e", 0.21, 0.6543, 0.2029], ["O", "4e", 0.4214, 0.602, 0.8571], ["O", "4e", 0.451, 0.1021, 0.089], ["O", "4e", 0.4924, 0.2392, 0.3217]], "relaxed_in": "r²SCAN", "starting_structure": "a measured one from the Crystallography Open Database"}, "values": {"binding_energy_from_the_valence_band_top_eV": 98.23, "binding_energy_from_the_valence_band_top_by_site_eV": {"Si1": 98.18, "Si2": 98.28}, "counted_from": "the valence band's top"}, "ground_state": {"method": "r²SCAN", "program": "dft", "energy_above_hull_meV_per_atom": 5, "magnetic_order": "none"}, "notes_on_the_results": {"notes": ["The same calculation in plain r²SCAN gives a mean of 100.74 eV. Part of that difference is the core's own, and alike in all of the element's crystals."]}, "run_times": {"this_property": ["HSE06 single point (48 atoms, 8 k-points): 73 s on 16 vCPUs (Intel Xeon).", "r²SCAN DFPT permittivity and Born charges with their ground state (48 atoms, 16 k-points, further k-points of its own for the field's response): 93 s on 16 vCPUs (AMD EPYC).", "pydefect, image-charge correction: 1 s on 4 vCPUs (Intel Xeon).", "HSE06 ΔSCF core-level binding energy from a ground state and a spin-polarised core-hole run, 2 runs (96 atoms, 4 k-points): 40 to 41 min each on 32 vCPUs (AMD EPYC).", "r²SCAN single point (48 atoms, 8 k-points): 26 s on 4 vCPUs (Intel Xeon).", "r²SCAN ΔSCF core-level binding energy from a ground state and a spin-polarised core-hole run, 2 runs (96 atoms, 4 k-points): 1.9 to 2.5 min each on 16 vCPUs (Intel Xeon).", "Together these used 45 vCPU-hours."]}}